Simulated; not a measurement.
{"reaction": "[Sn(OH)2]2 → 2 Sn(OH)2", "what": "Splitting the dimer of dihydroxotin, in the gas", "ligands": {"OH": "hydroxo"}, "about": "Each species is calculated as one uncharged molecule in vacuum, in its lowest form found, whatever its form in a real solid, liquid or vapour. Molecules are chosen to fill series, and some have never been made.", "series": ["Splitting the dimer of M(OH)2, in the gas", "Splitting the dimer of SnZ2, in the gas"], "method": {"program": "The DFT code, in Gaussian basis sets, with all electrons and scalar relativity (X2C).", "structures": "Shapes, conformers and spins were searched with the learned potential OrbMol-v2. The lowest few of each spin were then relaxed in PBE0-D3(BJ), which also gave the harmonic vibrations. That used x2c-TZVPPall on C and H, and the energies' basis on other atoms.", "energies": "Single points on those structures, each with a search for lower electronic states, in x2c-TZVPPall (quadruple zeta from K on) with added diffuse functions, and with no counterpoise correction. Open shells are unrestricted, and so is a singlet where that lowers it. Each species has the spin that is lowest in ωB97M-V, which is the main method. ωB97M(2) is a double hybrid.", "CCSD(T)": "On restricted Hartree–Fock orbitals, in x2c-TZVPPall, plus MP2's change on going to x2c-QZVPPall with added diffuse functions. Hf to Hg instead have cc-pwCVTZ-PP and cc-pwCVQZ-PP, with core potentials. The valence is correlated, with any shells just under it, and the rest is frozen. It isn't extrapolated to a complete basis.", "thermal_terms": "An ideal gas at 1 bar, of rigid rotors with PBE0-D3(BJ)'s unscaled harmonic vibrations. The entropy of modes under about 100 cm⁻¹ is damped by Grimme's formula. Only one conformer counts, so entropies and free energies of floppy molecules are rough. All the methods share these terms, and the spin–orbit shift.", "charges_and_bond_orders": "Intrinsic charges and spin populations come from the DFT code's own form of intrinsic atomic orbitals, and bond orders are Wiberg–Mayer indices in similar orbitals.", "spin_orbit_coupling": "Its shift is that of self-consistent two-component PBE0, in a triple-zeta basis with spin–orbit core potentials on heavy atoms. A light degenerate radical has its first-order lowering instead, and a free F, Cl or Br atom has its hydride's shift plus that lowering (an atom's from the DFT code's built-in PBE atom)."}, "check_against_measurements": "This reaction counts as unchecked, as the check had too few cases like it. On 20 measured enthalpies of splitting dimers (halides of Li, Na, K, Al, Ga, In, Sn and Fe, and Al2Me6), ωB97M-V is off by a mean of 5 kJ/mol (3.1%), and passes the marks that were set beforehand.", "check_of_the_search": "Of 139 random reactions that were searched again, with 2.5 times the effort and other random starts, 0 of 263 species and 2 of 32 saddles came out over 4 kJ/mol lower. The largest fall in a barrier was 41 kJ/mol (13%). The reaction enthalpies moved by a mean of 0.1 kJ/mol (0.04%). That leaves out 1 whose repeat hadn't ended.", "products_less_reactants": {"enthalpy_at_298_K_kJ_per_mol": {"ωB97M-V": 157.1, "PBE0-D3(BJ)": 146.7, "r²SCAN-D4": 156.0, "ωB97M(2)": 153.6, "CCSD(T)": 154.5}, "agreement": "The 5 values agree on its sign. They span 10 kJ/mol, or 7% of ωB97M-V's.", "its_parts_kJ_per_mol": {"ωB97M-V electronic energy": 163.9, "spin–orbit shift": -0.5, "PBE0-D3(BJ) zero-point energy": -6.5, "heating to 298 K": 0.2}, "PBE0-D3(BJ)_entropy_at_298_K_J_per_mol_K": 175, "ωB97M-V_Gibbs_energy_at_1_bar_kJ_per_mol": {"298 K": 105, "500 K": 69, "700 K": 33}, "D3(BJ)_dispersion's_part_of_PBE0's_value_kJ_per_mol": 11.1}, "ceilings_on_the_rate": {"method": "A rough ceiling, as no path was searched: the equilibrium constant, times the rate at which the two products would rejoin if every collision of hard spheres 5 Å across did so, and at most kT/h. A barrier to rejoining, a change of spin or the need to line up makes the real rate lower, perhaps by powers of ten. It's the forward rate alone, in the high-pressure limit, so a small molecule at a reactor's pressure can be far slower, and a surface far faster. The rates aren't checked against measurements, and an error of 10 kJ/mol changes one 8-fold at 300 °C. The methods share their entropies, whose error can be tenfold too, and isn't in the spread.", "200 °C": {"log10_of_the_rate_per_s": {"ωB97M-V": 1.2, "PBE0-D3(BJ)": 2.4, "r²SCAN-D4": 1.3, "ωB97M(2)": 1.6, "CCSD(T)": 1.5}, "spread_across_methods_in_powers_of_ten": 1.1, "in_ωB97M-V": {"set_by": "the products' parting", "ΔH_kJ_per_mol": 155, "log10_of_the_prefactor_of_exp(−ΔH/RT)_per_s": 18.3}}, "300 °C": {"log10_of_the_rate_per_s": {"ωB97M-V": 4.2, "PBE0-D3(BJ)": 5.2, "r²SCAN-D4": 4.3, "ωB97M(2)": 4.5, "CCSD(T)": 4.5}, "spread_across_methods_in_powers_of_ten": 0.9, "in_ωB97M-V": {"set_by": "the products' parting", "ΔH_kJ_per_mol": 153, "log10_of_the_prefactor_of_exp(−ΔH/RT)_per_s": 18.2}}, "400 °C": {"log10_of_the_rate_per_s": {"ωB97M-V": 6.3, "PBE0-D3(BJ)": 7.1, "r²SCAN-D4": 6.4, "ωB97M(2)": 6.6, "CCSD(T)": 6.5}, "spread_across_methods_in_powers_of_ten": 0.8, "in_ωB97M-V": {"set_by": "the products' parting", "ΔH_kJ_per_mol": 152, "log10_of_the_prefactor_of_exp(−ΔH/RT)_per_s": 18.1}}}, "species": [{"species": "[Sn(OH)2]2", "name": "dihydroxotin dimer", "formula": "H4O4Sn2", "spin": "singlet", "starts_relaxed": {"by the learned potential": 64, "by DFT, until clearly higher": 5}, "in_PBE0-D3(BJ)": {"bonds_to_the_centre": [{"ligand": "OH", "count": 1, "distances_Å": {"Sn–O": 2.008}, "bond_order": 0.73, "relaxed_force_constant_N_per_m": 218, "ligand's_intrinsic_charge_e": -0.5}, {"ligand": "OH", "count": 1, "binds": "bridging", "distances_Å": {"Sn–O": [2.168, 2.182]}, "sum_of_those_bonds'_orders": 0.95, "ligand's_intrinsic_charge_e": -0.44}, {"ligand": "OH", "count": 1, "distances_Å": {"Sn–O": 2.036}, "bond_order": 0.71, "relaxed_force_constant_N_per_m": 201, "ligand's_intrinsic_charge_e": -0.55}, {"ligand": "OH", "count": 1, "binds": "bridging", "distances_Å": {"Sn–O": [2.14, 2.188]}, "sum_of_those_bonds'_orders": 0.97, "ligand's_intrinsic_charge_e": -0.43}], "angles_degrees": {"O–Sn–O": [78, 80, 83]}, "distance_between_the_centres_Å": 3.257, "bond_order_between_the_centres": 0.07, "centre's_charge_e": {"intrinsic": 0.95, "Bader": 1.35}, "dipole_moment_D": 1.14, "highest_filled_level_eV": -6.61, "orbital_gap_eV": 5.44, "zero_point_energy_kJ_per_mol": 143.9, "entropy_at_298_K_J_per_mol_K": 420, "strongest_harmonic_infrared_bands_[cm⁻¹,km/mol]": [[388, 176], [404, 123], [599, 203], [880, 131], [3818, 136]], "atoms_Å": "Sn 0.000 0.000 0.000; O -1.785 -0.916 -0.095; H -1.817 -1.838 0.160; O 0.102 -0.535 -2.099; H 0.789 -0.088 -2.607; Sn -1.731 0.473 -2.718; O -0.415 1.781 -3.556; H -0.655 2.147 -4.407; O -1.180 1.546 -0.893; H -0.672 2.293 -1.232"}}, {"species": "Sn(OH)2", "name": "dihydroxotin", "formula": "H2O2Sn", "spin": "singlet", "spins_tried": ["singlet", "triplet"], "starts_relaxed": {"by the learned potential": 38, "by DFT, until clearly higher": 8}, "in_PBE0-D3(BJ)": {"bonds_to_the_centre": [{"ligand": "OH", "count": 1, "distances_Å": {"Sn–O": 1.989}, "bond_order": 0.84, "relaxed_force_constant_N_per_m": 290, "ligand's_intrinsic_charge_e": -0.5}, {"ligand": "OH", "count": 1, "distances_Å": {"Sn–O": 1.969}, "bond_order": 0.88, "relaxed_force_constant_N_per_m": 315, "ligand's_intrinsic_charge_e": -0.49}], "angles_degrees": {"O–Sn–O": [92]}, "centre's_charge_e": {"intrinsic": 0.99, "Bader": 1.31}, "dipole_moment_D": 2.5, "highest_filled_level_eV": -7.54, "orbital_gap_eV": 5.51, "zero_point_energy_kJ_per_mol": 68.7, "entropy_at_298_K_J_per_mol_K": 297, "strongest_harmonic_infrared_bands_[cm⁻¹,km/mol]": [[360, 125], [448, 68], [582, 128], [618, 96], [729, 79]], "atoms_Å": "Sn 0.000 0.000 0.000; O 1.765 0.188 -0.897; H 2.091 1.079 -1.030; O 0.070 -1.964 -0.115; H 0.875 -2.278 -0.539"}}], "notes_on_the_results": {"remarks": ["The dimer is bridged by 2 OH."]}, "run_times": ["search over shapes, conformers and spins, with the learned potential OrbMol-v2, 2 runs (5 to 10 atoms): 41 to 128 s each on 4 vCPUs (AMD EPYC).", "PBE0-D3(BJ) relaxations and vibrations, in the DFT code (10 atoms): 495 s on 8 vCPUs (AMD EPYC).", "single points in four functionals, with PBE0's charges and bond orders, in the DFT code (10 atoms): 108 s on 8 vCPUs (AMD EPYC).", "PBE0-D3(BJ) relaxations and vibrations, in the DFT code (5 atoms): 242 s on 4 vCPUs (AMD EPYC).", "single points in four functionals, with PBE0's charges and bond orders, in the DFT code (5 atoms): 53 s on 4 vCPUs (AMD EPYC).", "PBE0 single points without and with spin–orbit coupling, in the DFT code, 2 runs (5 to 10 atoms): 4 to 18 s each on 4 vCPUs (AMD EPYC).", "CCSD(T) in a triple-zeta basis, and MP2 in a quadruple-zeta one, in the DFT code (10 atoms): 104 s on 16 vCPUs (Intel Xeon).", "CCSD(T) in a triple-zeta basis, and MP2 in a quadruple-zeta one, in the DFT code (5 atoms): 10 s on 8 vCPUs (AMD EPYC)."]}